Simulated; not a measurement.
{"formula": "Hf6Ru5Rh", "space_group": "Immm", "property": "optical response and colour of a metal", "method": {"name": "r²SCAN", "program": "dft", "known_error": "In our tests on 21 metals, its reflectance near 633 nm missed the measured one by 4 percentage points in the median, but by 19 to 28 in copper, TiN and AuAl₂, and in an earlier test by 38 in VN."}, "notes": ["The spectrum is that of independent particles, without local fields or spin–orbit coupling. The free electrons' damping isn't calculated, but taken as 0.1 eV. The transitions between bands are smeared by 0.1 eV, and their lifetimes, which would smooth peaks and dips, are left out.", "A reflectance is a flat surface's at normal incidence, and the colour is that of its mirror reflection in daylight. They and ε are means over polarisations. The film is free-standing and has that mean ε, and the sunlight is AM1.5G. The sphere is far smaller than the wavelength, and a value for a range is a mean over photon energy. The dip is the lowest clear local minimum from 390 to 750 nm, and its place is only rough.", "The lowest plasmon is taken as the first energy at which ε₁ rises through zero with an ε₂ under 2, or under 5 if that zero is sharp. The strongest peak of energy loss can lie far higher. Over 8 eV ε₁ often grazes zero, so the plasmon can be many eV wide, and another zero could have counted. Its energy hasn't been tested against measurement."], "values": {"unscreened_plasma_energy_of_free_electrons_eV": 3.95, "least_unscreened_plasma_energy_over_polarisations_eV": 3.78, "polarisation_of_plasmon_and_onset": "none, as they are those of the mean ε", "lowest_plasmon_eV": 12.73, "interband_onset_eV": null, "reflectance_percent": {"450 nm": 43, "550 nm": 46, "633 nm": 50, "650 nm": 51}, "permittivity_at_633_nm": {"ε1": 3.2, "ε2": 19}, "dip_in_reflectance": {"wavelength_nm": 460, "reflectance_percent": 42}, "interband_ε2": {"0.5 eV": 48, "0.75 eV": 37, "1 eV": 27, "1.25 eV": 23, "1.5 eV": 21, "2 eV": 18, "3 eV": 15, "5 eV": 13}, "colour_CIELAB": {"L*": 74, "a*": 2, "b*": 4, "C*": 4}, "sunlight_absorbed_by_an_opaque_piece_percent": 47, "daylight_through_a_10_nm_film_percent": 27, "width_of_hyperbolic_range_eV": 0.0, "absorption_of_a_small_sphere_in_water_um2_per_um3": {"400 to 700 nm": 12, "700 to 1350 nm": 5.7}, "mean_interband_ε2_from_800_to_2500_nm": 30}, "structure": {"cell": {"a": 4.565, "b": 6.49, "c": 13.689}, "sites": [["Hf", "4g", 0, 0.2477, 0], ["Hf", "8l", 0, 0.2511, 0.3328], ["Ru", "2b", 0, 0.5, 0.5], ["Ru", "4i", 0, 0, 0.1665], ["Ru", "4j", 0.5, 0, 0.3336], ["Rh", "2c", 0.5, 0.5, 0]], "relaxed_in": "r²SCAN", "starting_structure": "a calculated one from the Alexandria database"}, "ground_state": {"method": "r²SCAN", "program": "dft", "energy_above_hull_meV_per_atom": 17, "magnetic_order": "none"}, "notes_on_the_results": {"notes": ["The free electrons' plasma energy is 3.95 eV (3.9 along a, 4.2 along b and 3.8 along c). The mean ε₁ first rises through zero at 1.17 eV, but with an ε₂ of 25 that is too damped to count as a plasmon. The lowest zero that is sharp, or has little loss, is the plasmon at 12.73 eV.", "Up to 8 eV, the mean ε₂ of the transitions between bands has local peaks of 20 at 4.1 eV and 14 at 6.6 eV. It is already over 1 at 0.3 eV, the lowest energy that is looked at, so no onset is given. A clear window, in which it stays under 1 just above the plasmon, is looked for only where the plasmon lies under 5 eV.", "The absorption of a small sphere of it in water has no strong, clear peak between 0.5 and 5 eV, but rises to 38 μm² per μm³ by 5 eV. The sphere's plasmon needs ε₁ near −3.5 and a small ε₂.", "From 1.11 eV to 1.36 eV, ε₁ is negative for one polarisation and positive for another. But to count as hyperbolic it has to be larger in size than ε₂ in both, and no such range is 0.05 eV wide. Within that stretch it comes nearest at 1.22 eV, where ε is 1.9 + 25i along a, −1.8 + 23i along b and 2.0 + 25i along c."]}, "run_times": {"this_property": ["r²SCAN single point with independent-particle optics (12 atoms, 320 k-points, 160-point k-mesh for the optics, 250 bands, k·p interpolation between the k-points): 4.9 min on 4 vCPUs (AMD EPYC)."]}}